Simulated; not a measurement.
{"formula": "Zr4GaC2As", "space_group": "P-6m2", "property": "orbital make-up of the electronic states", "method": {"name": "r²SCAN, with Löwdin's projections of the states", "program": "our DFT code", "known_error": "In our tests on 61 crystals, our DFT code and VASP agreed within 0.05 eV on a centre and 1 point on a share nine times in ten, but another choice of orbitals often changes a share by 10 to 60% of itself, and typically moves a centre by 0.1 eV, or by 0.3 for an early metal's d and 0.7 for a metal's p."}, "notes": ["Our DFT code projects the states on free atoms' orbitals, made orthogonal by Löwdin's method, and our own script averages over energy, so counts and shares are approximate.", "A shell's centre is the mean energy of the middle 80% of its filled states, over all its element's atoms, and its marks are the means around their 10% and 90% points. Its count includes its share of the bonds, so a formally empty shell has one too.", "Energies are from the Fermi level, and states are counted down to −17 eV. A shell may have gaps between its marks, so its centre is a mean and needn't be a level. Weight in a distant band can pull a mark far out, and the centre too.", "Densities of states are of both spins, and are converged to about 5%, except beside narrow peaks and in dips. Those at the Fermi level are averaged over about 0.1 eV, so beside a steep edge they take in its tail.", "The rest of the states lies in shells that aren't named, such as most elements' outer s, or in no orbital, as between the atoms. Most metals' empty p shells aren't projected on, so their neighbours' counts and shares take in part of that weight."], "values": {"filled_shells": {"Zr 4d": {"electrons_per_atom": 2.9, "centre_eV": null, "lower_mark_eV": null, "upper_mark_eV": -0.5}, "Ga 4s": {"electrons_per_atom": 1.3, "centre_eV": -5.7, "lower_mark_eV": -7.5, "upper_mark_eV": -3.0}, "Ga 4p": {"electrons_per_atom": 2.2, "centre_eV": -1.7, "lower_mark_eV": -5.6, "upper_mark_eV": -0.6}, "C 2p": {"electrons_per_atom": 3.3, "centre_eV": -3.03, "lower_mark_eV": -4.3, "upper_mark_eV": -2.0}, "As 4s": {"electrons_per_atom": 1.5, "centre_eV": -10.9, "lower_mark_eV": -12.0, "upper_mark_eV": -8.6}, "As 4p": {"electrons_per_atom": 3.7, "centre_eV": -2.9, "lower_mark_eV": -4.9, "upper_mark_eV": -0.6}}, "states_at_the_fermi_level_per_eV_per_atom": 0.42, "mean_states_per_eV_per_atom_in_ranges_from_the_fermi_level": {"−1.5 to 0 eV": 0.53, "−0.3 to 0 eV": 0.43, "0 to 0.3 eV": 0.4, "0 to 1.5 eV": 0.32}, "shares_at_the_fermi_level_percent": {"Zr 4d": 75, "As 4p": 10, "Ga 4p": 7, "C 2p": 4, "Ga 4s": 1, "the rest": 3}, "states_at_the_fermi_level_per_eV_per_atom_of_its_element": {"Zr 4d": 0.63, "Ga 4s": 0.02, "Ga 4p": 0.22, "C 2p": 0.074, "As 4s": 0.008, "As 4p": 0.35}}, "structure": {"cell": {"a": 3.409, "c": 13.316}, "sites": [["Zr", "2g", 0, 0, 0.3559], ["Zr", "2h", "1/3", "2/3", 0.1664], ["Ga", "1a", 0, 0, 0], ["C", "2i", "2/3", "1/3", 0.2601], ["As", "1d", "1/3", "2/3", 0.5]], "relaxed_in": "r²SCAN", "starting_structure": "a calculated one from the Open Quantum Materials Database"}, "ground_state": {"method": "r²SCAN", "program": "our DFT code", "energy_above_hull_meV_per_atom": 51, "magnetic_order": "none"}, "notes_on_the_results": {"notes": ["Part of Zr 4d lies far down, among the s bands, which pull its lower mark down to −7.7 eV, and can pull its centre too, which comes out at −2.60 eV, so neither is given as a value.", "Within 1.5 eV of the Fermi level the density of states, per eV and atom and averaged over about 0.1 eV, is highest (0.99) at −1.10 eV. It stays above half of that from −1.28 to −0.68 eV. Within 1.5 eV of the Fermi level it is lowest (0.19) at +0.65 eV."]}, "run_times": {"this_property": ["Our DFT code, r²SCAN single point with density of states (8 atoms, 432 k-points, 2,420-point k-mesh for the density of states): 47 s on 4 vCPUs (AMD EPYC)."]}}